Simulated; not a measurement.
{"formula": "AgZnPS4", "space_group": "Pna2_1", "property": "surface energy and band edges", "of": {"face": "(1 1 0)", "termination": "S, with AgS at 1.67 Å beneath it as cut"}, "method": {"name": "r²SCAN on a slab, with HSE06 for the band edges that are marked so", "program": "dft", "known_error": "In our tests on ten faces, ionisation energies were on average 0.4 eV off in HSE06 and 0.8 in r²SCAN, and up to 1.1 and 1.7 too low (MgO), and seven faces' affinities 0.3 and 0.4 eV off on average, and up to 0.9 and 1.2; the surface energy is untested."}, "notes": ["The band edges are the crystal's own, and leave out the face's states in the gap.", "The cut isn't flat, but goes round some atoms.", "The cut breaks 4.4 Ag–S (2.56 Å) and 2.2 Zn–S (2.36 Å) bonds per nm², for the two new faces together.", "The slab is bare and stoichiometric. A learned potential (PET-OMat) chose its cut and starting positions, from which r²SCAN relaxed it, with its middle held. A reconstruction may have been missed.", "The remaining notes are on the crystal's structure and ground state.", "r²SCAN puts Cu's and Ag's filled d levels too high, so such a compound's gap is typically 0.6 to 1.1 eV too narrow, and can close."], "values": {"surface_energy_J_per_m2": 0.36, "ionisation_energy_eV": 6.73, "electron_affinity_eV": 4.09, "ionisation_energy_hse06_eV": 7.23, "electron_affinity_hse06_eV": 3.84, "gap_at_face_eV": 1.92, "filled_surface_states_above_valence_top_eV": 0.54, "empty_surface_states_below_conduction_bottom_eV": 0.17, "tensile_surface_stress_averaged_over_directions_N_per_m": -0.1, "outer_atoms_move_out_from_slab_middle_A": {"S": 0.08}}, "structure": {"cell": {"a": 12.589, "b": 7.609, "c": 6.117}, "sites": [["Ag", "4a", 0.0731, 0.2195, 0], ["Zn", "4a", 0.1589, 0.4846, 0.4966], ["P", "4a", 0.0952, 0.7314, 0.9945], ["S", "4a", 0.0624, 0.2326, 0.4133], ["S", "4a", 0.113, 0.7482, 0.3295], ["S", "4a", 0.168, 0.9465, 0.8549], ["S", "4a", 0.1696, 0.5099, 0.881]], "relaxed_in": "r²SCAN", "starting_structure": "a measured one from the Crystallography Open Database", "slab": {"atoms": 84, "thickness_A": 19.5, "surface_cell": {"a": 6.12, "b": 14.71, "gamma": 90.0}}}, "ground_state": {"method": "r²SCAN", "program": "dft", "energy_above_hull_meV_per_atom": 0, "magnetic_order": "none"}, "run_times": {"this_property": ["The learned potential PET-OMat, first guess at the structure, which DFT may not use (28 atoms): 8 s on 4 vCPUs (AMD EPYC).", "The learned potential PET-OMat, screening and relaxations of candidate slabs, 4 runs: from 2.9 min (at most 128 atoms, 1 face) to 10 min (at most 128 atoms, 14 faces) on 16 vCPUs (AMD EPYC), summing to 20 min.", "r²SCAN relaxation in a fixed cell, 6 runs (cell with vacuum): from 23 s (28 atoms, 9 k-points, 6 steps) to 78 s (84 atoms, 6 k-points, 7 steps) on 16 vCPUs, summing to 4.6 min.", "r²SCAN single point, 7 runs: from 19 s (56 atoms, 2 k-points, cell with vacuum) to 44 s (28 atoms, 32 k-points) on 4 vCPUs, summing to 3.4 min.", "r²SCAN single point, 8 runs: from 16 s (56 atoms, 8 k-points, cell with vacuum) to 16 min (84 atoms, 45 k-points, cell with vacuum) on 16 vCPUs, summing to 21 min.", "r²SCAN single point with band energies, 3 runs (cell with vacuum): from 1.7 min (56 atoms, 12 k-points, bands at 20 k-points) to 2.3 min (84 atoms, 8 k-points, bands at 14 k-points) on 16 vCPUs (Intel Xeon), summing to 6.0 min.", "r²SCAN single point with band energies (28 atoms, 18 k-points, bands at 1 k-point): 16 s on 4 vCPUs (AMD EPYC).", "HSE06 single point with band energies (28 atoms, 18 k-points, bands at 5 k-points): 48 s on 32 vCPUs (AMD EPYC).", "HSE06 single point, 3 runs (cell with vacuum): from 32 s (28 atoms, 4 k-points) to 2.5 min (56 atoms, 2 k-points) on 16 vCPUs (Intel Xeon), summing to 4.1 min.", "Together these used 16 vCPU-hours.", "These runs were for 4 cuts of its faces together."]}}